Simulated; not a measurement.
{"formula": "Sb(SO4)2", "space_group": "P-3m1", "property": "electric field gradients and quadrupole couplings", "method": {"name": "r²SCAN+rVV10", "program": "dft", "known_error": "In our tests on 74 crystals, 83 quadrupole couplings of various elements lay typically 10% from the measured ones, and within 25% four times in five, though small ones can be far off."}, "notes": ["The gradients are for atoms at rest. Vzz is the tensor's principal value of largest size. A coupling is the size of eQVzz/h, for the isotope's tabulated quadrupole moment Q (Stone, IAEA, INDC(NDS)-0833, 2021). A site's number counts its element's sites in the structure's order.", "Spin–orbit coupling is left out, which can move the gradients at and beside Sb. In our tests it moved some heavy elements' by next to nothing, and Bi's in Bi₂Se₃ by over half."], "caution": "Some of these results are doubtful; see the notes after them.", "values": {"sites": {"Sb": {"Vzz_1e21_V_per_m2": 5.87, "asymmetry": 0.0, "Vzz_axis": "along c", "isotope": "121Sb", "quadrupole_coupling_size_MHz": 77.1, "highest_NQR_line_MHz": 23.1}, "S": {"Vzz_1e21_V_per_m2": -5.51, "asymmetry": 0.0, "isotope": "33S", "quadrupole_coupling_size_MHz": 9.25, "highest_NQR_line_MHz": 4.63}, "O1": {"Vzz_1e21_V_per_m2": 11.6, "asymmetry": 0.0, "isotope": "17O", "quadrupole_coupling_size_MHz": 7.19, "highest_NQR_line_MHz": 2.16}, "O2": {"Vzz_1e21_V_per_m2": 18.3, "asymmetry": 0.05, "isotope": "17O", "quadrupole_coupling_size_MHz": 11.3, "highest_NQR_line_MHz": 3.4}}}, "structure": {"cell": {"a": 5.312, "c": 5.919}, "sites": [["Sb", "1a", 0, 0, 0], ["S", "2d", "1/3", "2/3", 0.3021], ["O", "2d", "1/3", "2/3", 0.5424], ["O", "6i", 0.1814, 0.8186, 0.21]], "relaxed_in": "r²SCAN+rVV10", "starting_structure": "a calculated one from the Alexandria database"}, "ground_state": {"method": "r²SCAN+rVV10", "program": "dft", "energy_above_hull_meV_per_atom": 101, "magnetic_order": "none"}, "notes_on_the_results": {"notes": ["By Löwdin's projections, Sb's p orbital along the axis of Vzz holds 0.48 electrons, and the two across it 0.51 each on average. These counts move charge from anions to cations, so they compare only between sites with like neighbours, and to about 0.03 electron. In our tests an imbalance of under 0.2 electron followed the gradient poorly.", "At S, O1 and O2, a coarser mesh of k-points may change the gradient by up to a quarter, or by 0.04 × 10²¹ V/m² where it is small.", "The remaining notes are on the crystal's structure and ground state.", "Another structure of this formula, one from the Materials Project in space group Pbca, whose strongest bonds, judged by their lengths, form a three-dimensional network, lies 64 meV per atom below the crystal.", "The ground state's Fermi level lies about 1.2 eV above a gap of about 0.6 eV, with 1 electron between them for every 11 atoms, and about 0.4 eV below a gap of about 3.3 eV, with 1 hole between them for every 11 atoms.", "By the formula's charges, its Sb has a partly filled s shell, so in the real crystal those ions may split into two valences and open a gap. In our tests BaBiO₃, SrBiO₃ and BiO₂ were metals with one Bi site, but had gaps in lower forms with two."]}, "run_times": {"this_property": ["r²SCAN+rVV10 single point with electric field gradients, 2 runs (11 atoms): 5 s (900 k-points) and 6 s (1,617 k-points) on 16 vCPUs (AMD EPYC).", "r²SCAN+rVV10 single point (11 atoms, 900 k-points): 8 s on 16 vCPUs (AMD EPYC).", "Together these used 5.1 vCPU-minutes."]}}